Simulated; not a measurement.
{"formula": "DyTaO4", "space_group": "C2/c", "property": "large polarons", "method": {"name": "r²SCAN, by Fröhlich's model and Feynman's solution of it, from the band masses, the Born charges and the vibrations at Γ", "program": "our DFT code", "known_error": "In our tests on six simple semiconductors and halides, the electrons' coupling lay within 20% of the value that follows from measurements in five (listed by Devreese, arXiv:cond-mat/0004497) and was half of it in CuCl (whose measured phonon we took from memory), and holes, edges of d or f bands and compounds of Pb, Bi or Po weren't tested; none of those tests used our PAW files with 4f in the core."}, "notes": ["Spin–orbit coupling is left out. Where an edge is made of the levels of Ta, other than s levels, it can change that carrier's mass severalfold, and the other values change with the mass.", "With 4f held in the core, the band edges are those of the other electrons, and the real crystal may have a 4f level between them.", "Masses are in electron masses, at the polar phonons' energy from each band edge, and α is the Fröhlich coupling. The model leaves out short-range forces, which can trap a carrier whatever its α.", "Here k is in the reciprocal vectors of the cell that is given.", "The remaining notes are on the crystal's structure and ground state.", "Dy is calculated as trivalent, with its 4f electrons held in the core, so their moment and levels are left out. Its PAW file is pslibrary's, regenerated with an added f projector that was set by agreement with VASP.", "The gap in r²SCAN is usually too narrow, but the 4f levels that are left out, above all Pr's and Tb's, can really lie inside a wide gap, and make the real one narrower still.", "The ground state's values with spin–orbit coupling are our DFT code's without it, plus the changes that VASP finds in r²SCAN, since our DFT code can't add it with our PAW files that hold 4f electrons in the core."], "values": {"electron_frohlich_coupling": null, "electron_polaron_binding_meV": null, "electron_polaron_mass_m_e": null, "hole_frohlich_coupling": 3.97, "hole_polaron_binding_meV": 284, "hole_polaron_mass_m_e": 7.1, "mean_longitudinal_polar_phonon_meV": 67}, "structure": {"cell": {"a": 6.985, "b": 10.946, "c": 5.058, "beta": 130.72}, "sites": [["Dy", "4e", 0, 0.1312, 0.25], ["Ta", "4e", 0, 0.6022, 0.25], ["O", "8f", 0.1576, 0.2899, 0.6603], ["O", "8f", 0.2432, 0.4686, 0.2117]], "relaxed_in": "r²SCAN", "starting_structure": "a calculated one from the Materials Project"}, "ground_state": {"method": "r²SCAN", "program": "our DFT code", "energy_above_hull_meV_per_atom": 0, "magnetic_order_without_4f_moments": "none"}, "notes_on_the_results": {"notes": ["ε∞ is 4.31 and ε₀ is 18.6, and 1/ε∞ − 1/ε₀, as a mean over directions, is 0.175. The longitudinal polar modes that screen most lie between 33 and 102 meV. One mean stands for them only roughly.", "Electrons, at a point near k = (0.09, 0.02, 0.36): the conductivity mass is 1.6, and α uses ⟨√m⟩² = 1.5. Summed over the polar modes, α is 3.13, and with a mean phonon of 67 meV the length √(ħ/2mω) is 6.1 Å. The polaron is bound by 220 meV, and its mass is 3.3. By direction and band, the masses run from about 0.88 to 2.8 or more, so one mass stands for them only roughly. None of these numbers for the electrons counts as a value, since in r²SCAN another valley at the zone-boundary point k = (0, 1, 0), or a flat stretch of the band, lies within 0.05 eV of their edge, and the model leaves that out.", "Holes, at Γ: the conductivity mass is 2.3, and α uses ⟨√m⟩² = 2.4. Summed over the polar modes, α is 3.97, and with a mean phonon of 67 meV the length √(ħ/2mω) is 4.8 Å. The polaron is bound by 284 meV, and its mass is 7.1. With the band's anisotropy, the coupling adds to the polaron's mass, to first order, as α = 4.86 would in a round band. By direction and band, the masses run from about 0.93 to 6.1 or more, so one mass stands for them only roughly. So heavy a carrier, with so short a length, may really be a small polaron, which this model doesn't describe. The band is no ellipsoid, and by a rough estimate its warping could change the polaron's mass by a tenth to a fifth. Another valley at a point near k = (0.37, 1, −0.38), 0.14 eV further from the gap, is left out.", "Each band within 0.12 eV of an edge is calculated out to 0.4 Å⁻¹ from it, and interpolated smoothly between the calculated directions. The conductivity mass is from the carriers' mean squared speed in those bands, by Boltzmann's weights. Their kT is set to two fifths of the phonons' energy, so that a parabolic band's current would be carried at that energy.", "For the coupling and the range of masses, a band is taken as a parabola in each direction, which understates α and the polaron's mass where it flattens further out. Where it doesn't reach the phonons' energy, the parabola is fitted where it comes nearest to that, and is rough. In the coupling, a split-off band counts by its Boltzmann factor at 300 K, or is left out if it's over 0.04 eV away and flat in some direction. A polaron's mass is the conductivity mass times the factor that Feynman's whole solution gives for the ellipsoid that best fits its band."]}, "run_times": {"this_property": ["Our DFT code, r²SCAN DFPT Γ-point phonons, permittivity and Born charges with their ground state (12 atoms, 75 k-points, 144-point k-mesh for the field's response in a reduced basis, 672-point k-mesh for the sum of the electric susceptibility): 3.4 min on 16 vCPUs (AMD EPYC).", "Our DFT code, r²SCAN single point with band energies (12 atoms, 75 k-points, bands at 393 k-points): 9 s on 16 vCPUs (AMD EPYC).", "Our DFT code, r²SCAN single point with band energies, 7 runs (12 atoms, 75 k-points): from 6 s (bands at 1 k-point) to 13 s (bands at 105 k-points) on 4 vCPUs (AMD EPYC), summing to 54 s.", "Together these used 60 vCPU-minutes."]}}